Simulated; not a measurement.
{"material": "amorphous SiO₂/largely crystalline HfO₂ with an oxide layer of 50% Ge and 50% Rb, at 3.6×10¹⁴ cations/cm²", "family": "thinner and thicker dipole layers between amorphous silica and largely crystalline hafnia", "design": {"dopant": "Rb", "codopant": "Ge", "share": 50, "cations": 4}, "added_cations_1e14_per_cm2": {"Ge": 1.81, "Rb": 1.81}, "method": "Learned potentials made this structure. NEP89 quenched the two films, and PET-MAD relaxed them, and then, with every mass set to 25 u, melted the middle of the stack at 5000 K, held it at 3200 K for 4.5 ps, cooled it to 1400 K in 9 ps and then to 100 K, and relaxed it. r²SCAN at 500 eV (PAW, Γ point, dipole correction) then relaxed it for up to 12 steps, towards 0.12 eV/Å. Atoms tagged 0 stayed where the potentials put them, and those tagged 2 moved as one body. The undoped stacks' and crystalline oxides' values were calculated beforehand in the DFT code, with the same PAW files. A threshold shift is the vacuum step of a blank, which is the same stack with a layer of HfO₂, less this stack's. The blank's layer has as many cations as this one. What HSE06 adds to the blank is taken from a blank with eight. No cell was tested for whether bonds still join the silica to the hafnia.", "check_against_measurements": "At this dose the method failed its check. With La, Al and Y, mean shifts from the blank were 0.165 V off, where predicting no shift gives 0.166, though the three came out in the measured order. From the stack with no layer, which wasn't the check's zero, they were 0.05 V off. The measured values were interpolated or scaled from other doses, and the other elements and quantities are unchecked at this one. No measured shift was compared for Ge. No measured shift was compared for Rb.", "limits": "There is no silicon channel, gate metal or fixed charge, and the layer was put at the interface by hand. The potentials have no explicit long-range electrostatics. PET-MAD's energies favour large dipoles more than r²SCAN's do, so it probably exaggerates differences between layers. The slab's free faces can set its gap. The melt's height is fixed by an assumed volume for each oxide, which the added thickness mostly repeats.", "note": "This is one small glass. Its step scatters from glass to glass by 0.6 to 1.2 V, depending on the layer, so only the mean of many is a prediction. A state's shares are as the DFT code divides it among the atoms, and another division would give other shares.", "zero_of_the_shifts": "The blank only adds HfO₂ to HfO₂, which should shift nothing, yet its vacuum step lies 0.21 ± 0.05 V from that of the stack with no layer, for an unknown cause. So the zero of these shifts is unsure by about that much, and those from the blank were mostly more negative than the measured ones.", "threshold_shift_of_all_cells_V": {"mean": -0.811, "standard_error": 0.086, "cells": 125, "mean_from_the_stack_with_no_layer": -0.596}, "r2SCAN": {"vacuum_step_hafnia_less_silica_eV": -0.281, "slab_gap_eV": 4.126, "highest_filled_state_shares": {"O": 0.94, "Si": 0.0, "Hf": 0.06, "Rb": 0.0, "Ge": 0.0}, "lowest_empty_state_shares": {"O": 0.49, "Si": 0.03, "Hf": 0.44, "Rb": 0.03, "Ge": 0.01}, "threshold_shift_V": -1.331, "largest_force_left_eV_per_angstrom": 0.119, "dopants": {"Ge": {"effective_coordination_number": 3.94, "oxygen_bond_angstrom": 1.754, "share_of_its_oxygens_on_Si": 0.25, "share_of_its_oxygens_on_Hf": 0.75}, "Rb": {"effective_coordination_number": 8.53, "oxygen_bond_angstrom": 3.139, "share_of_its_oxygens_on_Si": 0.81, "share_of_its_oxygens_on_Hf": 0.29}}, "Si_O_Si_bridges": 46, "oxygens_on_one_Si": 5, "O_O_bonds": 0}, "structure_from_the_learned_potentials": {"cell_angstrom": [10.5, 10.5, 28.0], "elements": "O O O O O O Si O O O O Si O Si O O O O O O Si Si O O O Si O O Si Si O O Si O O O Si Si O O O Si O Si O Si O O O O O Si Si Si O O Si Si O Si O Si O Si O O O Si O O O Si O Hf Hf O O Hf O Hf Hf O O Hf O O Hf O O O O O Hf Hf Hf O O O O O O Hf O Hf O O O Hf O Hf O Hf Hf Hf O O Hf O O O O O O Hf O O O O O O O O Hf O O O Hf Hf O O Hf Hf O O O O Rb O Rb O Ge O Ge", "tags": "011100101001001010101011100101000010110010110100011001110010010011011101122211221122222221111111222122221222111221111121211112221121122121222111111111111", "positions_angstrom": [[5.513, 0.102, 5.622], [9.416, 0.868, 9.856], [0.871, 5.764, 13.268], [6.686, 7.099, 10.087], [1.048, 9.253, 6.386], [4.401, 6.578, 8.51], [4.325, 3.776, 9.823], [0.268, 1.223, 5.581], [5.667, 1.1, 12.683], [9.171, 1.807, 7.567], [7.974, 6.078, 5.453], [4.732, 2.45, 12.556], [6.774, 4.021, 6.431], [9.333, 6.546, 8.195], [8.064, 0.475, 12.018], [2.059, 8.61, 8.7], [8.61, 9.012, 10.27], [5.366, 3.629, 8.513], [9.249, 6.51, 9.798], [2.837, 3.448, 9.073], [5.272, 7.573, 9.43], [8.251, 4.642, 6.232], [4.716, 5.062, 10.645], [8.358, 7.245, 12.132], [5.581, 3.831, 12.812], [6.03, 10.327, 8.636], [4.247, 4.987, 6.468], [6.234, 0.116, 10.227], [10.263, 1.562, 8.72], [2.567, 8.339, 10.288], [8.074, 7.434, 7.64], [4.642, 2.486, 6.214], [9.298, 1.867, 5.947], [9.106, 3.44, 5.51], [10.475, 10.171, 11.896], [2.879, 0.58, 6.121], [6.5, 0.026, 11.84], [1.968, 5.729, 12.032], [4.71, 0.629, 8.096], [7.489, 8.835, 5.526], [1.706, 0.449, 13.493], [4.408, 0.924, 6.506], [1.862, 7.051, 11.045], [1.485, 0.321, 11.913], [7.22, 0.104, 7.583], [4.962, 5.345, 13.01], [5.75, 8.758, 8.399], [9.016, 5.047, 7.621], [2.831, 7.26, 6.565], [1.632, 1.73, 11.085], [2.332, 9.705, 11.116], [1.318, 0.357, 6.502], [1.547, 7.996, 7.292], [1.651, 3.123, 10.187], [0.282, 3.538, 17.691], [1.578, 4.391, 11.191], [7.268, 7.373, 6.207], [4.265, 6.544, 6.889], [6.435, 9.068, 12.54], [5.257, 3.793, 6.9], [1.049, 0.831, 8.039], [7.093, 7.657, 13.093], [5.643, 7.14, 6.246], [7.098, 10.354, 5.971], [3.667, 2.264, 13.754], [4.181, 8.173, 10.45], [0.276, 7.023, 7.575], [9.166, 10.328, 11.021], [4.364, 2.516, 10.952], [0.264, 2.987, 9.334], [8.124, 0.929, 5.309], [8.187, 7.483, 10.558], [5.594, 4.694, 19.119], [0.417, 1.97, 22.26], [0.418, 7.225, 22.258], [5.67, 3.123, 22.682], [9.499, 6.182, 17.742], [3.821, 3.136, 18.478], [9.171, 8.374, 22.683], [9.168, 9.81, 21.154], [0.913, 5.541, 17.989], [0.241, 8.338, 16.182], [2.162, 8.372, 22.684], [7.417, 7.226, 22.263], [7.417, 0.721, 20.674], [3.917, 0.72, 20.672], [2.168, 4.559, 21.162], [5.668, 8.374, 22.691], [9.168, 5.932, 22.632], [0.917, 3.112, 14.696], [9.494, 5.169, 15.31], [2.523, 4.755, 19.016], [3.904, 6.379, 18.539], [5.866, 8.723, 17.458], [5.068, 1.317, 16.242], [1.503, 5.585, 16.112], [7.421, 3.447, 20.867], [3.918, 5.972, 20.676], [0.421, 5.963, 20.679], [5.039, 5.523, 14.671], [0.419, 3.438, 20.869], [3.917, 7.223, 22.263], [5.665, 0.683, 22.628], [2.166, 9.808, 21.153], [4.004, 8.082, 17.125], [0.418, 8.687, 20.86], [2.17, 5.93, 22.633], [5.669, 4.563, 21.157], [5.471, 1.924, 18.134], [2.207, 1.584, 15.065], [7.764, 7.789, 14.555], [5.667, 9.811, 21.159], [9.171, 4.561, 21.161], [7.279, 5.961, 18.603], [4.251, 4.902, 17.121], [8.555, 4.357, 18.996], [8.931, 3.857, 17.111], [5.965, 9.887, 19.02], [2.166, 3.12, 22.69], [2.253, 2.114, 19.015], [3.918, 3.446, 20.872], [3.38, 5.637, 12.8], [2.021, 7.224, 18.259], [0.667, 1.115, 18.513], [5.967, 2.905, 15.478], [9.166, 0.68, 22.627], [3.918, 8.694, 20.874], [0.417, 0.713, 20.675], [3.406, 2.495, 16.581], [9.202, 0.067, 18.901], [7.416, 5.973, 20.679], [3.506, 10.461, 15.949], [9.142, 7.195, 15.994], [9.168, 3.122, 22.687], [5.666, 5.932, 22.631], [6.593, 10.468, 16.624], [7.418, 1.977, 22.256], [2.062, 9.082, 17.024], [7.417, 8.694, 20.872], [2.166, 0.678, 22.625], [3.917, 1.973, 22.258], [7.39, 0.839, 18.524], [1.805, 9.916, 18.779], [8.35, 2.023, 17.191], [5.991, 6.554, 12.7], [7.083, 5.016, 16.753], [7.675, 3.908, 10.351], [5.693, 7.24, 18.883], [9.147, 0.296, 14.856], [7.593, 7.685, 17.267], [0.688, 4.832, 14.757], [1.023, 0.588, 16.569], [5.543, 4.525, 15.954]]}, "structure_after_r2SCAN": {"cell_angstrom": [10.5, 10.5, 28.0], "elements": "O O O O O O Si O O O O Si O Si O O O O O O Si Si O O O Si O O Si Si O O Si O O O Si Si O O O Si O Si O Si O O O O O Si Si Si O O Si Si O Si O Si O Si O O O Si O O O Si O Hf Hf O O Hf O Hf Hf O O Hf O O Hf O O O O O Hf Hf Hf O O O O O O Hf O Hf O O O Hf O Hf O Hf Hf Hf O O Hf O O O O O O Hf O O O O O O O O Hf O O O Hf Hf O O Hf Hf O O O O Rb O Rb O Ge O Ge", "tags": "011100101001001010101011100101000010110010110100011001110010010011011101122211221122222221111111222122221222111221111121211112221121122121222111111111111", "positions_angstrom": [[5.513, 0.102, 5.622], [9.358, 0.961, 9.875], [0.644, 5.939, 13.057], [6.704, 7.027, 9.941], [1.048, 9.253, 6.386], [4.401, 6.578, 8.51], [4.316, 3.702, 9.816], [0.268, 1.223, 5.581], [5.925, 1.245, 12.612], [9.171, 1.807, 7.567], [7.974, 6.078, 5.453], [4.79, 2.424, 12.512], [6.774, 4.021, 6.431], [9.333, 6.546, 8.195], [8.148, 0.184, 11.995], [2.059, 8.61, 8.7], [8.595, 8.998, 9.982], [5.366, 3.629, 8.513], [9.258, 6.486, 9.798], [2.837, 3.448, 9.073], [5.275, 7.573, 9.409], [8.251, 4.642, 6.232], [4.69, 4.996, 10.689], [8.249, 7.466, 12.033], [5.504, 3.852, 12.718], [6.03, 10.327, 8.636], [4.247, 4.987, 6.468], [6.285, 0.211, 10.179], [10.263, 1.562, 8.72], [2.588, 8.411, 10.27], [8.074, 7.434, 7.64], [4.642, 2.486, 6.214], [9.298, 1.867, 5.947], [9.106, 3.44, 5.51], [10.61, 9.961, 11.5], [2.879, 0.58, 6.121], [6.537, 0.035, 11.776], [1.774, 5.834, 11.89], [4.71, 0.629, 8.096], [7.489, 8.835, 5.526], [1.477, 0.588, 13.3], [4.408, 0.924, 6.506], [1.756, 7.183, 10.95], [1.474, 0.344, 11.734], [7.22, 0.104, 7.583], [4.816, 5.364, 12.562], [5.75, 8.758, 8.399], [9.016, 5.047, 7.621], [2.831, 7.26, 6.565], [1.556, 1.777, 10.936], [2.532, 9.831, 11.054], [1.318, 0.357, 6.502], [1.547, 7.996, 7.292], [1.571, 3.193, 10.1], [-0.082, 3.833, 17.318], [1.401, 4.5, 11.02], [7.268, 7.373, 6.207], [4.265, 6.544, 6.889], [6.145, 9.103, 12.364], [5.257, 3.793, 6.9], [1.049, 0.831, 8.039], [6.851, 7.705, 12.884], [5.643, 7.14, 6.246], [7.098, 10.354, 5.971], [3.772, 2.044, 13.709], [4.185, 8.125, 10.443], [0.276, 7.023, 7.575], [9.194, 10.218, 10.858], [4.359, 2.445, 10.914], [0.225, 3.042, 9.207], [8.124, 0.929, 5.309], [8.164, 7.506, 10.444], [5.222, 4.935, 18.73], [0.054, 2.215, 21.87], [0.054, 7.47, 21.868], [5.307, 3.368, 22.291], [9.126, 6.491, 17.493], [3.529, 3.36, 18.11], [8.808, 8.62, 22.293], [8.805, 10.055, 20.764], [0.521, 5.802, 17.803], [-0.093, 8.59, 15.857], [1.799, 8.618, 22.294], [7.054, 7.472, 21.873], [7.054, 0.966, 20.283], [3.554, 0.966, 20.281], [1.804, 4.804, 20.771], [5.305, 8.619, 22.3], [8.805, 6.178, 22.242], [0.766, 3.354, 14.38], [9.198, 5.348, 15.016], [2.188, 4.973, 18.636], [3.574, 6.583, 18.136], [5.49, 8.968, 17.055], [4.76, 1.568, 15.806], [1.141, 5.898, 15.906], [7.058, 3.692, 20.477], [3.554, 6.217, 20.286], [0.057, 6.209, 20.288], [4.9, 5.737, 14.249], [0.056, 3.683, 20.479], [3.554, 7.468, 21.872], [5.301, 0.928, 22.238], [1.803, 10.053, 20.763], [3.639, 8.237, 16.729], [0.054, 8.933, 20.47], [1.807, 6.176, 22.243], [5.306, 4.808, 20.767], [5.153, 2.145, 17.77], [1.881, 1.737, 14.892], [7.379, 7.879, 14.374], [5.304, 10.056, 20.769], [8.808, 4.806, 20.77], [6.976, 6.29, 18.241], [3.939, 5.137, 16.7], [8.215, 4.61, 18.636], [8.551, 4.073, 16.771], [5.588, 10.106, 18.627], [1.802, 3.365, 22.299], [1.902, 2.362, 18.604], [3.555, 3.691, 20.482], [3.195, 5.636, 12.576], [1.673, 7.474, 17.98], [0.302, 1.374, 18.189], [5.823, 3.175, 15.304], [8.803, 0.925, 22.237], [3.555, 8.94, 20.484], [0.054, 0.959, 20.285], [3.114, 2.741, 16.21], [8.828, 0.23, 18.566], [7.053, 6.218, 20.289], [3.174, 10.647, 15.766], [8.839, 7.413, 15.745], [8.805, 3.367, 22.296], [5.302, 6.177, 22.241], [6.256, 10.708, 16.225], [7.055, 2.222, 21.866], [1.741, 9.255, 16.74], [7.054, 8.94, 20.482], [1.803, 0.923, 22.235], [3.553, 2.218, 21.867], [7.03, 1.045, 18.156], [1.448, 10.174, 18.446], [8.115, 2.204, 16.897], [5.91, 6.554, 12.303], [6.811, 5.379, 16.403], [7.783, 3.886, 10.432], [5.339, 7.481, 18.468], [8.797, 0.435, 14.768], [7.29, 8.039, 16.98], [0.422, 5.047, 14.57], [0.652, 0.842, 16.239], [5.297, 4.805, 15.601]]}, "run_times": ["melt and quench of 2 cells with the learned potential PET-MAD, 64 runs (153 atoms): 1,929 to 5,661 s each on 4 vCPUs (AMD EPYC, Intel Xeon).", "r²SCAN relaxation, 128 runs (153 atoms): 96 to 841 s each on 16 vCPUs (AMD EPYC, Intel Xeon).", "HSE06 single point, 4 runs (153 atoms): 446 to 728 s each on 16 vCPUs (AMD EPYC, Intel Xeon)."]}